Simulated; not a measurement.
{"series": "Ions by the loss of NCMe from MH3(NCMe), in the gas", "what_changes": "the central atom, M", "about": "These values are gathered from the members' own records, and the series may have further members that aren't given here. A pair of members is compared in the methods that have both. The methods disagree on it if two put it in opposite orders, each by more than any stated margin, and it's otherwise too close to tell if one is within that margin. Signs are counted likewise. A percentage is null where the mean size is within the margin. Agreement between methods doesn't show that they're right.", "quantities": [{"quantity": "the threshold at 0 K of dissociative ionisation, in eV", "methods_and_checks": ["A threshold is the least energy that an electron has to bring for the parts at rest, with no barrier or resonance calculated, and a negative one means that the step gives out energy. Single points in PySCF, in a triple-zeta basis with diffuse functions (quadruple zeta for CCSD(T)), on ωB97X-D3(BJ) structures, with a shared spin–orbit shift and, unless the value is vertical, zero-point energy. A member may never have been made. Each ion has the lowest form that any start reached. Other isomers weren't searched for, and may lie lower. The check that follows covers only the members that are marked as within it. On 16 measured thresholds of dissociative ionisation (of halomethanes, three hydrides and three carbonyls), ωB97M-V is off by a mean of 0.25 eV (2.1%), which passes the limit of 3% that was set beforehand, as do its trends."], "members": [{"member": "e⁻ + BH3(NCMe) → BH3⁺ + MeCN + 2 e⁻", "ωB97M-V": 12.7, "PBE0-D3(BJ)": 12.8, "r²SCAN-D4": 12.75, "B2GP-PLYP-D3(BJ)": 12.66, "CCSD(T)": 12.77}, {"member": "e⁻ + AlH3(NCMe) → AlH3⁺ + MeCN + 2 e⁻", "ωB97M-V": 11.23, "PBE0-D3(BJ)": 11.15, "r²SCAN-D4": 11.13, "B2GP-PLYP-D3(BJ)": 11.2, "CCSD(T)": 11.32}, {"member": "e⁻ + GaH3(NCMe) → GaH3⁺ (as loosely held pieces) + MeCN + 2 e⁻", "note": "GaH3⁺ has 1 stretched or broken Ga–H bond (2.17 Å). Without the long bond, its pieces are GaH2 (Hirshfeld charge +0.82) and H (Hirshfeld charge +0.18). So this value isn't comparable with an intact ion's.", "ωB97M-V": 10.81, "PBE0-D3(BJ)": 10.69, "r²SCAN-D4": 10.8, "B2GP-PLYP-D3(BJ)": 10.74, "CCSD(T)": 10.88}, {"member": "e⁻ + InH3(NCMe) → InH3⁺ (as loosely held pieces) + MeCN + 2 e⁻", "note": "InH3⁺ has 1 stretched or broken In–H bond (2.45 Å). Without the long bond, its pieces are InH2 (Hirshfeld charge +0.85) and H (Hirshfeld charge +0.15). So this value isn't comparable with an intact ion's.", "ωB97M-V": 10.18, "PBE0-D3(BJ)": 9.99, "r²SCAN-D4": 10.07, "B2GP-PLYP-D3(BJ)": 10.04, "CCSD(T)": 10.16}], "agreement": {"margin": 0.05, "all methods": {"on_each_member's_sign": {"agree": 4, "disagree": 0}, "on_each_pair's_order": {"agree": 6, "disagree": 0}}, "PBE0-D3(BJ) against ωB97M-V": {"on_each_member's_sign": {"agree": 4, "disagree": 0}, "on_each_pair's_order": {"agree": 6, "disagree": 0}, "mean_difference": -0.0725, "mean_absolute_difference_as_percent_of_the_mean_size": 1.1, "mean_absolute_difference_in_changes_between_members_as_percent_of_their_mean_size": 11.4}, "r²SCAN-D4 against ωB97M-V": {"on_each_member's_sign": {"agree": 4, "disagree": 0}, "on_each_pair's_order": {"agree": 6, "disagree": 0}, "mean_difference": -0.0425, "mean_absolute_difference_as_percent_of_the_mean_size": 0.6, "mean_absolute_difference_in_changes_between_members_as_percent_of_their_mean_size": 7.1}, "B2GP-PLYP-D3(BJ) against ωB97M-V": {"on_each_member's_sign": {"agree": 4, "disagree": 0}, "on_each_pair's_order": {"agree": 6, "disagree": 0}, "mean_difference": -0.07, "mean_absolute_difference_as_percent_of_the_mean_size": 0.6, "mean_absolute_difference_in_changes_between_members_as_percent_of_their_mean_size": 4.5}, "CCSD(T) against ωB97M-V": {"on_each_member's_sign": {"agree": 4, "disagree": 0}, "on_each_pair's_order": {"agree": 6, "disagree": 0}, "mean_difference": 0.0525, "mean_absolute_difference_as_percent_of_the_mean_size": 0.6, "mean_absolute_difference_in_changes_between_members_as_percent_of_their_mean_size": 4.1}}}, {"quantity": "the threshold at 0 K of dissociative attachment, with the electron on what remains, in eV", "methods_and_checks": ["A threshold is the least energy that an electron has to bring for the parts at rest, with no barrier or resonance calculated, and a negative one means that the step gives out energy. Single points in PySCF, in a triple-zeta basis with diffuse functions (quadruple zeta for CCSD(T)), on ωB97X-D3(BJ) structures, with a shared spin–orbit shift and, unless the value is vertical, zero-point energy. A member may never have been made. Each ion has the lowest form that any start reached. Other isomers weren't searched for, and may lie lower. Thresholds of attachment aren't checked against measurements."], "members": [{"member": "e⁻ + AlH3(NCMe) → AlH3⁻ + MeCN", "ωB97M-V": 0.6, "PBE0-D3(BJ)": 0.43, "r²SCAN-D4": 0.4, "B2GP-PLYP-D3(BJ)": 0.6, "CCSD(T)": 0.49}, {"member": "e⁻ + GaH3(NCMe) → GaH3⁻ + MeCN", "ωB97M-V": 0.31, "PBE0-D3(BJ)": 0.24, "r²SCAN-D4": 0.19, "B2GP-PLYP-D3(BJ)": 0.39, "CCSD(T)": 0.29}, {"member": "e⁻ + InH3(NCMe) → InH3⁻ + MeCN", "ωB97M-V": 0.02, "PBE0-D3(BJ)": -0.05, "r²SCAN-D4": -0.1, "B2GP-PLYP-D3(BJ)": 0.09, "CCSD(T)": -0.02}], "agreement": {"margin": 0.05, "all methods": {"on_each_member's_sign": {"agree": 2, "disagree": 1}, "on_each_pair's_order": {"agree": 3, "disagree": 0}}, "PBE0-D3(BJ) against ωB97M-V": {"on_each_member's_sign": {"agree": 2, "disagree": 0, "too_close_to_tell": 1}, "on_each_pair's_order": {"agree": 3, "disagree": 0}, "mean_difference": -0.103, "mean_absolute_difference_as_percent_of_the_mean_size": 33.3, "mean_absolute_difference_in_changes_between_members_as_percent_of_their_mean_size": 17.2}, "r²SCAN-D4 against ωB97M-V": {"on_each_member's_sign": {"agree": 2, "disagree": 0, "too_close_to_tell": 1}, "on_each_pair's_order": {"agree": 3, "disagree": 0}, "mean_difference": -0.147, "mean_absolute_difference_as_percent_of_the_mean_size": 47.3, "mean_absolute_difference_in_changes_between_members_as_percent_of_their_mean_size": 13.8}, "B2GP-PLYP-D3(BJ) against ωB97M-V": {"on_each_member's_sign": {"agree": 2, "disagree": 0, "too_close_to_tell": 1}, "on_each_pair's_order": {"agree": 3, "disagree": 0}, "mean_difference": 0.05, "mean_absolute_difference_as_percent_of_the_mean_size": 16.1, "mean_absolute_difference_in_changes_between_members_as_percent_of_their_mean_size": 13.8}, "CCSD(T) against ωB97M-V": {"on_each_member's_sign": {"agree": 2, "disagree": 0, "too_close_to_tell": 1}, "on_each_pair's_order": {"agree": 3, "disagree": 0}, "mean_difference": -0.0567, "mean_absolute_difference_as_percent_of_the_mean_size": 18.3, "mean_absolute_difference_in_changes_between_members_as_percent_of_their_mean_size": 15.5}}}]}